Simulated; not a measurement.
{"formula": "RhPt7Cu4", "space_group": "P-3m1", "property": "magnetic moments under pressure", "method": {"name": "r²SCAN, from cells of slightly less and more volume with the shape and atoms relaxed, at 0 K", "program": "dft", "known_error": "In our tests of r²SCAN on three strongly magnetic metals, the net moment's fall with pressure was within 12% of the measured one in two of them, but three times too small in YFe₂, and in 29 crystals whose d ln m/d ln V was 1 or more, another meta-GGA found no magnetic order in half, and typically differed by a factor of two in the rest."}, "notes": ["The values leave out spin–orbit coupling.", "The remaining notes are on the crystal's structure and ground state.", "The magnetic orders were compared without spin–orbit coupling, which is strong on Rh, and can change which is lowest.", "r²SCAN can give a metal moments that are too large, or that the real one lacks, and can choose the wrong order."], "values": {"log_moment_slope_with_log_volume": null, "hydrostatic_bulk_modulus_GPa": null}, "structure": {"cell": {"a": 2.722, "c": 26.304}, "sites": [["Rh", "1a", 0, 0, 0], ["Pt", "1b", 0, 0, 0.5], ["Pt", "2c", 0, 0, 0.2468], ["Pt", "2d", "1/3", "2/3", 0.0863], ["Pt", "2d", "1/3", "2/3", 0.3391], ["Cu", "2d", "1/3", "2/3", 0.5809], ["Cu", "2d", "1/3", "2/3", 0.8332]], "relaxed_in": "r²SCAN", "starting_structure": "a calculated one from the Alexandria database"}, "ground_state": {"method": "r²SCAN", "program": "dft", "energy_above_hull_meV_per_atom": 31, "magnetic_order": "ferromagnetic"}, "notes_on_the_results": {"notes": ["The moments end in another state, even with no strain, so the numbers that follow may be far off, and don't count as results. With 2% less and more volume (steps of 0.02 in ln V), and the shape and atoms relaxed, in the same magnetic order, the pressure changes by +4.90 and −4.39 GPa, which is a bulk modulus of 232 GPa. Each 1% of volume changes a by 0.30% and c by 0.41%. The integral of the spin density's size, which is 0.08 μB per atom, changes by −8.07% when squeezed and by +11.52% when stretched, so d ln m/d ln V is 4.90. The net moment changes by −0.070 and +0.100 μB per formula unit."]}, "run_times": {"this_property": ["r²SCAN relaxation in a fixed cell, 7 runs (12 atoms, 648 k-points, spin-polarised): from 31 s to 97 s (both of those: 3 steps) on 16 vCPUs (Intel Xeon), summing to 6.4 min."]}}